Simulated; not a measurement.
{"formula": "ZnTe", "space_group": "Pmmn", "property": "spin–orbit splittings at the band edges", "method": {"name": "r²SCAN with spin–orbit coupling", "program": "dft", "known_error": "In our tests on 11 semiconductors with no atom heavier than tellurium, r²SCAN's split-off energies were typically 5% under the measured ones (in Carrier and Wei, arXiv:cond-mat/0403409), while its gaps are usually too narrow, and its spin splittings have had only one test against measurement (Sakano et al., arXiv:1205.3005)."}, "notes": ["The bands, and so the gap, were made self-consistent with spin–orbit coupling, with no atom moved.", "The crystal has an inversion, which with time reversal keeps every level twofold, so no band's spins are split.", "Coordinates of k are in the reciprocal axes of the conventional cell.", "The remaining notes are on the crystal's structure and ground state.", "The gap in r²SCAN+rVV10 is typically 20 to 30% too narrow, by our tests.", "With spin–orbit coupling a gap in r²SCAN+rVV10 is usually too narrow, so it needn't be nearer the real one than the gap without."], "caution": "Some of these results are doubtful; see the notes after them.", "structure": {"origin_choice": 2, "cell": {"a": 4.28, "b": 13.344, "c": 6.295}, "sites": [["Zn", "2a", 0.25, 0.25, 0.058], ["Zn", "4e", 0.25, 0.6069, 0.458], ["Te", "2b", 0.25, 0.75, 0.1785], ["Te", "4e", 0.25, 0.0889, 0.3031]], "relaxed_in": "r²SCAN+rVV10", "starting_structure": "a calculated one from the Alexandria database"}, "values": {"r²SCAN_gap_without_the_coupling_eV": 1.69, "r²SCAN_gap_with_the_coupling_eV": 1.49, "valence_top_at": "Γ", "conduction_bottom_at": "near k = (0, 0.46, 0.5)", "valence_spin_splitting_meV": 0, "valence_spin_splitting_coefficient_α_eV_Å": 0, "conduction_spin_splitting_meV": 0, "conduction_spin_splitting_coefficient_α_eV_Å": 0}, "measured": ["Measured on ZnTe (F-43m): band gap 2.26 eV (bulk).", "Measured on ZnTe (zinc blende, F-43m): band gap 2.25 eV.", "Measured on ZnTe (phase not stated): band gap 2.26 eV (300 K, direct; zincblende and wurtzite not distinguished)."], "ground_state": {"method": "r²SCAN+rVV10", "program": "dft", "energy_above_hull_meV_per_atom": 108, "magnetic_order": "none"}, "notes_on_the_results": {"notes": ["Without the coupling, the valence edge at Γ has three levels within 285 meV. With it, the second pair of levels there lies 204 meV lower than the first, and the third 558 meV lower. The closest fit to one threefold level has a split-off energy of 411 meV. That doesn't count as a value, since without the coupling another level lies only 85 meV beyond them, and may be among those pairs.", "Without the coupling, the conduction edge isn't a threefold level that lies clear of the other bands, so it gets no split-off energy.", "The remaining notes are on the crystal's structure and ground state.", "The crystal lies 108 meV per atom above another structure of this formula, a measured one (COD 1540181) in space group F-43m."]}, "run_times": {"this_property": ["r²SCAN single point, 2 runs (12 atoms): 10 s (24 k-points) and 18 s (112 k-points) on 4 vCPUs (AMD EPYC).", "r²SCAN single point with band energies (12 atoms, 24 k-points, bands at 57 k-points): 7 s on 16 vCPUs (AMD EPYC).", "r²SCAN single point with band energies (12 atoms, 24 k-points, bands at 15 k-points): 11 s on 4 vCPUs (AMD EPYC).", "r²SCAN+SOC single point with band energies (12 atoms, 24 k-points, with a search for the band edges over many further k-points): 18 s on 16 vCPUs (AMD EPYC).", "Together these used 9.3 vCPU-minutes."]}}